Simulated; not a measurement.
{"property": "binding energies and charge levels of a defect pair", "host": "bixbyite In₂O₃", "formula": "In2O3", "space_group": "Ia-3", "defect": "Ge on a site of In next to Ti on a site of In", "symbol": "Ge_In–Ti_In", "method": "The defects' values and the gaps are calculated by DFT, and not measured. The main ones are the hybrid HSE06's, with PBE0's and r²SCAN's beside them where those were obtained. The program is the DFT code, a plane-wave PAW code, at 420 eV, with one mean-value k-point in each supercell. In every functional the cell is held at r²SCAN's lattice, and the host's sites and the distances between them are r²SCAN's. At each charge r²SCAN relaxed many starts in the small cell (sites, bonds made or broken, spins and random moves), and the best of those in the main cell. HSE06 then relaxed the best few at the charges that might be stable, with further starts where a carrier might settle on one atom. PBE0, whose gap is wider, relaxed HSE06's lowest states again. Charged cells have Kumagai and Oba's correction (Phys. Rev. B 89, 195205), by our own code, with the static permittivity. Band edges are the perfect crystal's in the same functional, a hybrid's from a coarse mesh plus r²SCAN's change to a fine one, and they aren't shifted to the measured gap. As a check of the size, r²SCAN's lowest structures were relaxed again in the large cell. There is no spin–orbit coupling, dispersion term or vibrational energy. Each run's spin is collinear and fixed. Open shells with no net spin were tried only on dangling bonds in a covalent crystal, or where some moments had turned over by themselves. Holes on separate anions were mostly tried only with parallel spins, so their net spin is undecided.", "known_error": "Against 60 measured levels of pairs, most of them in Si and none a deep one in an oxide, this method's HSE06 missed by 0.09 eV on average and by at most 0.42, so close levels or spins may be in the wrong order, and 14 of the 60 came out metastable or at or beyond a band's edge. Against 18 measured binding energies HSE06 missed by 0.21 eV on average and by at most 0.74, nearly always binding too strongly. Other functionals' values weren't checked against measurements. Levels in wide-gap oxides and nitrides are probably less sure, since they move with the share of exact exchange. The large cell moved about 95% of r²SCAN's levels and bindings by 0.09 eV or less, though it tends to move a layered host's further. Searching 61 defects again, with three times the random moves, found a lower state in HSE06 for 5 of them, by 0.2 to 0.5 eV, and at 7 of 183 stable charges.", "definitions": "The two parts are nearest neighbours of their kinds of site, and an interstitial lies beside its partner or on an atom beside it. A binding energy is the separate parts' energy less the pair's, so it's positive where they attract. At a fixed charge the parts share it in the cheapest way that their counted states allow, which may leave a hole (h⁺) or an electron (e⁻) to the crystal. At a given Fermi level each has its own stable charge, and electrons come and go at that level. A neutral defect is the lowest of its neutral state and its charged ones with their carriers given to the crystal, at the band's edge or self-trapped. Each charge has the lowest sites, shape and spin that were found for it, so a level may join states on unlike sites. Levels are thermodynamic. Stable charges, structures and unlabelled values are HSE06's. A level at or just beyond an edge is of a localised state, and may lie inside the real gap, above all where HSE06's is too narrow. Another functional's values are for the same charges, from its own valence band, and may lie outside its own gap. They're left out where no such state was obtained in it, or its lowest isn't counted. A state isn't counted if a carrier has over 30% of its weight spread on the far half of the atoms, so shallow, hydrogen-like levels are missing, and such a donor or acceptor shows as charged across the gap. Nor is one in which the host breaks down at an extreme charge, by joining its anions with more holes than the parts bring or by further atoms leaving their sites, though most that have a milder charge's shape do count, as do most pairs with v_O at +2. Such states weren't searched in full. A state's energy is its cell's less the perfect cell's, with its electrons exchanged at the valence band's top and no reservoir for its atoms. Its nearest atoms are in Å from its middle. An atom's moment is the spin in its share of the cell, which can be a neighbour's dangling bond's. A small v is a vacancy.", "notes_with_values_in_HSE06_unless_they_name_another_method": ["Some of these results are doubtful; see the notes after them."], "band_gap_eV": {"HSE06": 2.6, "PBE0": 3.3, "r2SCAN": 1.66}, "binding_energies": {"at_fixed_charge": [{"reaction": "Ge_In(+1) + Ti_In(+1) → Ge_In–Ti_In(+2)", "binding_eV": {"HSE06": -0.33, "PBE0": -0.32, "r2SCAN": -0.36, "r2SCAN_in_the_large_cell": -0.36}}], "by_fermi_level_in_HSE06": [{"fermi_level": "the host's own trapped hole's", "reaction": "Ge_In(+1) + Ti_In(+1) → Ge_In–Ti_In(+2)", "doubt": "Undecided, since in HSE06 it would move by -0.7 eV with the rearranged states that aren't counted.", "binding_eV": {"HSE06": -0.33}}, {"fermi_level": "mid-gap", "reaction": "Ge_In(+1) + Ti_In(+1) → Ge_In–Ti_In(+2)", "binding_eV": {"HSE06": -0.33}}, {"fermi_level": "the conduction band's bottom", "reaction": "Ge_In(+1) + Ti_In(+1) → Ge_In–Ti_In(+2)", "binding_eV": {"HSE06": -0.33}}], "between_neutral_defects_in_HSE06": {"binding_eV": {"HSE06": -0.33}, "with_their_carriers_in_the_crystal": ["Ge_In–Ti_In(+2)", "Ge_In(+1)", "Ti_In(+1)"]}}, "stable_charges_in_HSE06": [2], "charge_transition_levels": [], "parts_alone": {"Ge_In": {"stable_charges_in_HSE06": [1], "charge_transition_levels": []}, "Ti_In": {"stable_charges_in_HSE06": [1], "charge_transition_levels": []}}, "states": [{"method": "HSE06", "charge": 2, "stable_for_fermi_levels_eV": [0.0, 2.6], "net_spin_μB": 0, "structure": "One Ge lies on a 6-fold site of In, with 5 O at 1.82 to 2.10 Å. One Ti lies on a 6-fold site of In, with 6 O at 1.86 to 2.32 Å. Those two atoms are 3.52 Å apart.", "energy_eV": {"HSE06": 4399.88}, "of_which_Kumagai_Oba_correction_eV": 0.369, "nearest_atoms": ["Ge -1.18 -1.31 -0.06", "Ti 1.18 1.31 0.06", "O -2.00 -2.26 1.26", "O 0.09 -2.44 -0.79", "O 0.65 0.23 -1.36", "O -2.16 0.09 -0.80", "O -0.19 -0.24 1.11", "O 2.57 2.21 -0.85", "O 2.49 0.41 1.15", "O 0.45 2.46 1.53", "O -2.45 -2.40 -1.33", "O -0.07 2.70 -1.03"], "next_state_found": {"method": "HSE06", "higher_by_eV": {"HSE06": 0.04}, "net_spin_μB": 0, "structure": "One Ge lies on a 6-fold site of In, with 6 O at 1.94 to 2.04 Å. One Ti lies on a 6-fold site of In, with 6 O at 1.90 to 2.13 Å. Those two atoms are 3.80 Å apart."}}], "search": {"charges_tried": [0, 1, 2, 3], "r2SCAN_relaxations_in_the_small_cell": 197, "r2SCAN_relaxations_in_the_main_cell": 12, "HSE06_relaxations": 3}, "host_crystal": {"lattice": "relaxed in r²SCAN", "primitive_cell_Å": ["5.0785 5.0785 5.0785", "5.0785 -5.0785 -5.0785", "-5.0785 5.0785 -5.0785"], "atoms_Å": ["In 0.0000 0.0000 0.0000", "In 0.0000 5.0785 0.0000", "In 0.0000 0.0000 -5.0785", "In 5.0785 0.0000 0.0000", "In -2.1945 5.0785 -2.5393", "In 7.2731 0.0000 -2.5393", "In 2.1945 0.0000 -2.5393", "In 2.8840 5.0785 -2.5393", "In 2.5393 2.8840 0.0000", "In 2.5393 2.1945 -5.0785", "In 7.6178 2.1945 0.0000", "In -2.5393 2.8840 -5.0785", "In 0.0000 2.5393 -7.2731", "In 5.0785 2.5393 2.1945", "In 5.0785 2.5393 -2.8840", "In 0.0000 2.5393 -2.1945", "O 0.9685 1.4232 -3.7361", "O 4.1100 3.6553 -1.3424", "O -0.9685 3.6553 -3.7361", "O 6.0471 1.4232 -1.3424", "O 0.9685 8.7339 -1.3424", "O 4.1100 -3.6553 -3.7361", "O -0.9685 6.5017 -1.3424", "O 6.0471 -1.4232 -3.7361", "O 1.3424 6.0471 -3.6553", "O 3.7361 -0.9685 -1.4232", "O 1.3424 4.1100 -1.4232", "O 3.7361 0.9685 -3.6553", "O 3.7361 6.0471 3.6553", "O 1.3424 -0.9685 -8.7339", "O 3.7361 4.1100 1.4232", "O 1.3424 0.9685 -6.5017", "O 1.4232 6.4210 0.9685", "O 3.6553 -1.3424 -6.0471", "O 3.6553 6.4210 -0.9685", "O 1.4232 -1.3424 -4.1100", "O 3.6553 3.7361 -4.1100", "O 1.4232 1.3424 -0.9685", "O 1.4232 3.7361 -6.0471", "O 3.6553 1.3424 0.9685"], "static_permittivity_in_r2SCAN_xx_yy_zz": [10.5, 10.5, 10.5], "supercells": {"small": {"atoms": 80, "nearest_image_Å": 10.2}, "main": {"atoms": 160, "nearest_image_Å": 14.4, "matrix": [[-1, 1, 0], [-1, -1, -2], [-1, -2, -1]], "k_point": [-0.02, 0.52, -0.25]}, "large": {"atoms": 320, "nearest_image_Å": 17.6}}}, "notes_on_the_results": {"notes_with_values_in_HSE06_unless_they_name_another_method": ["Ti_In(+3) has a state in which atoms of the host have joined or left their sites to take the further holes, which isn't counted. It would lie under the less positive charges for a Fermi level below 0.45 eV.", "In HSE06 the host traps a hole by itself, 0.11 eV from the band's edge, so a further one that a defect holds no more than 0.05 eV deeper isn't counted."]}, "run_times": ["search of many r²SCAN relaxations, four at a time, in the small cell, 8 runs (80 atoms): 511 to 1,559 s each on 16 vCPUs (AMD EPYC, Intel Xeon).", "r²SCAN relaxation, in the main cell, 13 runs: 64 to 260 s each on 8 vCPUs (AMD EPYC).", "HSE06 band edges, in the primitive cell (40 atoms): 15 s on 32 vCPUs (AMD EPYC).", "r²SCAN band edges, in the primitive cell, 2 runs (40 atoms): 7 to 12 s each on 32 vCPUs (AMD EPYC).", "HSE06 relaxation, in the main cell, 4 runs: 6 to 8 s each on one H100.", "r²SCAN relaxation, in the large cell: 54 s on 32 vCPUs (AMD EPYC).", "r²SCAN relaxation, in the large cell: 6 s on one H100.", "PBE0 relaxation, in the main cell, 2 runs: 7 s each on one H100.", "PBE0 band edges, in the primitive cell (40 atoms): 12 s on 32 vCPUs (AMD EPYC)."]}